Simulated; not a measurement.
{"formula": "LaPdCuAl2", "space_group": "P4/nmm", "property": "relaxed structure and formation energy", "method": {"name": "r²SCAN", "program": "dft", "known_error": "On alloys and other crystals with few anions or none in our tests, it missed measured formation enthalpies by 0.05 eV per atom and volumes by 1.5% on average. Its competing phases and elements may have used any of our builds. Put on one zero, their energies agreed within 0.13 meV per atom in nine of ten, but about one magnetic run in fifty ended in another state."}, "notes": ["A learned potential took the relaxation's first steps, and DFT finished it. No distortion of lower symmetry was looked for, except any that an order of spins or orbitals brings, so the crystal may be unstable against one.", "The hull is built from a list of measured and predicted phases of these elements, in the same method. Most of those were relaxed by a learned potential and then loosely by DFT, which in a few left the potential's cell as it was.", "In our tests the cohesive energies of 22 transition metals missed by 0.4 eV per atom on average, and a compound carries its elements' errors in proportion.", "The states at the Fermi level are averaged over about 0.1 eV.", "A label such as Al1 counts that element's sites, in the structure's order.", "The formation energy is relative to double hcp La, fcc Pd (ferromagnetic in r²SCAN, unlike the real metal; the moments lower that metal by about 10 meV per Pd atom), fcc Cu and fcc Al.", "Our list of phases has no other structure of this formula, so none was compared."], "values": {"formation_energy_eV_per_atom": -0.643, "energy_above_hull_meV_per_atom": 38, "cohesive_energy_eV_per_atom": 4.47, "band_gap_eV": 0.0, "states_at_fermi_level_per_eV_per_atom": 0.67, "unenhanced_sommerfeld_coefficient_mJ_per_K2_per_mol_of_atoms": 1.57, "density_g_per_cm3": 6.3, "volume_Å3_per_atom": 19.12, "magnetic_order": "none", "dimensions_of_bonding": 3, "is_polar": false, "nearest_neighbours_Å": {"Pd–Al": 2.52, "Cu–Al": 2.53, "La–Cu": 3.26}, "neighbours": {"La": "4 Cu at 3.26 Å, 8 Al at 3.32 Å and 4 Pd at 3.41 Å", "Pd": "4 Al at 2.52 Å, 4 Pd at 3.04 Å and 4 La at 3.41 Å [distorted cuboctahedron]", "Cu": "5 Al at 2.53 Å and 4 La at 3.26 Å", "Al1": "4 Cu at 2.53 Å, 4 Al at 3.04 Å and 4 La at 3.32 Å [distorted cuboctahedron]", "Al2": "4 Pd at 2.52 Å, 1 Cu at 2.53 Å and 4 La at 3.32 Å"}, "lowest_mixture_of_other_formulas": [{"formula": "La3Pd4Al4", "space_group": "Immm", "share_of_atoms": 0.314, "formation_energy_eV_per_atom": -0.875, "structure_is_from": "Alexandria"}, {"formula": "LaCu3Al2", "space_group": "Cmmm", "share_of_atoms": 0.257, "formation_energy_eV_per_atom": -0.401, "structure_is_from": "the Materials Project"}, {"formula": "LaPd2Al3", "space_group": "P6/mmm", "share_of_atoms": 0.257, "formation_energy_eV_per_atom": -0.877, "structure_is_from": "the Materials Project"}, {"formula": "La2Cu5Al5", "space_group": "Pmmm", "share_of_atoms": 0.171, "formation_energy_eV_per_atom": -0.451, "structure_is_from": "Alexandria"}], "energy_above_that_mixture_meV_per_atom": 38}, "structure": {"origin_choice": 2, "cell": {"a": 4.294, "c": 10.373}, "sites": [["La", "2c", 0.25, 0.25, 0.2554], ["Pd", "2a", 0.75, 0.25, 0], ["Cu", "2c", 0.25, 0.25, 0.6296], ["Al", "2b", 0.75, 0.25, 0.5], ["Al", "2c", 0.25, 0.25, 0.8732]], "relaxed_in": "r²SCAN", "before_relaxation": {"source": "a calculated one from the Open Quantum Materials Database", "space_group": "P4/nmm", "origin_choice": 2, "cell": {"a": 4.325, "c": 10.335}, "sites": [["La", "2c", 0.25, 0.25, 0.2533], ["Pd", "2a", 0.75, 0.25, 0], ["Cu", "2c", 0.25, 0.25, 0.629], ["Al", "2b", 0.75, 0.25, 0.5], ["Al", "2c", 0.25, 0.25, 0.8718]]}}, "notes_on_the_results": {"notes": ["No lower state came from starting with parallel or opposed spins."]}, "run_times": {"relaxation_and_ground_state": ["The learned potential PET-MAD, first guess at the structure, which DFT may not use (10 atoms): 11 s on 4 vCPUs (AMD EPYC).", "r²SCAN single point, 8 runs (10 atoms): from 7 s (192 k-points, light settings) to 25 s (192 k-points, spin-polarised, light settings) on 4 vCPUs, summing to 2.0 min.", "r²SCAN single point, 4 runs (20 atoms, spin-polarised, light settings): from 12 s to 18 s (both of those: 96 k-points) on 16 vCPUs (AMD EPYC), summing to 58 s.", "r²SCAN relaxation (10 atoms, 196 k-points, 5 steps): 18 s on 4 vCPUs (AMD EPYC).", "r²SCAN relaxation (10 atoms, 486 k-points, 5 steps): 13 s on 16 vCPUs (AMD EPYC).", "r²SCAN single point with band energies (10 atoms, 256 k-points, bands at 126 k-points): 7 s on 16 vCPUs (AMD EPYC).", "Together these used 31 vCPU-minutes."]}}